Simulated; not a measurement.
{"subject": "A step of wet etching: the Si–O bond of Si(OH)₂F–OSiH₃, attacked in water by F⁻, with 6 further water molecules", "context": "The cluster is a free molecule that stands for one site of SiO₂, with no lattice to hold it. The etchant is met in ammonium fluoride and buffered HF. Clusters and etchants are crossed systematically, so this needn't be a workable etch, and one step's rate isn't a film's etch rate.", "cluster_smiles": "O[Si:1](O)(F)[O:2][SiH3]", "etchant_smiles": "[F-:3]", "numbered_atoms": "1 is the centre, 2 leaves it, and 3 or an atom like it attacks. Protons on N, O, S and halogens are free to move, so the names are of the starting forms.", "total_charge": -1, "method": {"search": "A learned potential (OrbMol-v2), with a correction for the solvent that we fitted to DFT, searched at random for the complexes, intermediates and saddles, with protons passing directly or by way of the other molecules. It kept only paths on which the named etchant breaks the named bond, though a water may bind the centre too, and which leave the cluster's other bonds whole. So an attack by another of the molecules, on another bond or on a capping group may be faster. Most of that search ran on a quicker network that we taught to copy the potential, which then refined the lowest. All structures are closed shells, so no path by way of radicals, or of the solid's own electrons and holes, was searched.", "structures_and_vibrations": "B3LYP-D4 in PySCF, in a C-PCM continuum of water with SMD's radii (but at least 2 Å for metals), then converged the lowest candidates, followed each saddle downhill to both its ends by relaxations in short steps, and gave the vibrations, by differences of its forces. Its basis is def2-SVP on H to F, and def2-TZVP on heavier atoms without the main groups' f functions, with diffuse functions on N, chalcogens and halogens. Every structure, vibration and energy here is from DFT or beyond. ", "energies": "Final energies are single points by PySCF, in the def2-TZVPD basis with density fitting, in SMD's continuum of water at 25 °C, with SMD18's radii for Br and I and at least 2 Å for each metal. Elements past Kr have def2's scalar-relativistic core potentials, and there is no other relativity, no spin–orbit coupling and no counterpoise correction. The second continuum is C-PCM, with 1.2 times the van der Waals radii (1.32 Å for H, and at least 2.4 Å for metals) and no surface tensions. The values in a vacuum are on the same structures. There most ions with two or more negative charges don't bind their last electrons, which only the basis holds in. CCSD(T) is a composite estimate of its basis limit in a vacuum, with ωB97M-V's solvation energy added: Hartree–Fock in quadruple zeta, MP2's correlation extrapolated from triple and quadruple zeta (both by PySCF), and Psi4's DLPNO-CCSD(T) less its local MP2 in triple zeta, with its normal cut-offs, but for a tight one on pairs and looser ones on triples. The bases are jun-cc-pV(n+d)Z for H, B to F and Al to Cl, cc-pwCVnZ for the d block, and aug-cc-pwCVnZ less its highest diffuse shell for the heavier p block, with core potentials from Cu on. The d block's outer cores and the heavier p block's d shells are correlated, and other cores are frozen. On 14 small reactions of ours, the local approximation was 0.014 eV (0.6% of their mean size) from canonical CCSD(T) on average, and at most 0.04 eV (3%), and bound every complex a little too weakly.", "charges_and_bond_orders": "Charges, Wiberg's bond orders (both in intrinsic atomic orbitals) and frontier levels are ωB97M-V's in SMD. Atoms are numbered by their lines in that point's own structure, and angles are in degrees.", "free_energies": "A free energy adds to each method's energy the zero-point and thermal terms of a rigid rotor and harmonic oscillator, with Grimme's free-rotor entropy for soft modes, at 1 mol/L. Each state is the lowest arrangement that was found for it, with no symmetry number or entropy of conformers, so values are for one bond. Changes of conformer and of hydrogen bonds, the moves of protons away from an intermediate's centre or within the reactants' and products' complexes, and a metal's uptake of water are all taken to be fast.", "barriers_and_rates": "The barrier is the largest rise in free energy along the path, from the separate reactants, their complex, or any intermediate that is reached before that rise's top. B3LYP-D4, with estimated thermal terms, judges which minima off the path are so reached. But where such a minimum seemed deep enough to raise the barrier, and its way in lay within about 30 kJ/mol of that top, ωB97M-V at 25 °C settles it for all methods. Every method's barrier is along the path that is lowest by ωB97M-V, which needn't be its own lowest. Rates are Eyring's, with no tunnelling or recrossing. The continuum is that of pure water at 25 °C at every temperature, which is a rough stand-in for a hot or concentrated bath, and its own entropy is counted in the energy. Bringing molecules together costs a gas's entropy here, so a barrier from the separate reactants probably grows too fast with temperature, by roughly 15 kJ/mol in 100 K, and these rates give no reliable activation energy."}, "known_errors": "These calculations missed their check against measurements, in every method. On 31 measured rates of molecules in water, ωB97M-V's barriers are 13 kJ/mol (17%) off on average, which is over a hundredfold in rate. It orders 49 of 53 clearly different pairs of molecules' rates rightly, but its differences are about as far off as the measured ones are large. Against 19 etch rates of Si, Ge and their compounds, each taken as one site's barrier, it's 27 kJ/mol (30%) off, and orders only 16 of 21 clear pairs rightly, so it doesn't predict selectivities. Its 22 activation energies are 30 kJ/mol (51%) too low on average. No molecule tested an oxidation, fluoride's attack on Si, or any bond of Si or Ge but Si–O, and nothing tested HfO₂, ZrO₂, a low-k film or any III–V compound but AlN. For Si–O bonds, ωB97M-V's barriers are 13 kJ/mol (19%) too high on average for four methylsiloxanes with H₃O⁺ and OH⁻, but 30 (30%) too low against six etch rates of silica. In our own tests, three new searches in place of the one, with an earlier and less thorough way of following them up, moved 102 barriers by 4 kJ/mol (6%) on average, 13 of them by over 10, and by at most 26. Converging and vibrating the structures again in a triple-zeta basis on every atom moved 21 smaller cases' barriers by 1.2 kJ/mol (1.4%) on average, and by at most 4. The forces leave out the grid's response. Adding it, on a finer grid, moved 34 structures' free energies by 0.3 kJ/mol on average (0.4% of a typical barrier), and by at most 3.", "separate_reactants": {"about": "The zero of every level is the cluster alone at 1 mol/L, and the etchant together with its waters at 1 mol/L, each in the continuum. The etchant's waters are arranged as in a further search, for forms with fewer hydrogen bonds, whose softer vibrations lower the free energy. ", "cluster": {"centre": "Si2", "centre's_charge": 2.03, "centre's_neighbours": [{"atoms": "Si2–O5", "group": "O(Si), which leaves", "length_ang": 1.601, "bond_order": 0.75, "charge": -1.02, "hydrogen_bonds_accepted": 0}, {"atoms": "Si2–O1", "group": "OH", "length_ang": 1.622, "bond_order": 0.77, "charge": -0.91, "hydrogen_bonds_accepted": 0, "angle_from_the_leaving_atom": 113}, {"atoms": "Si2–O3", "group": "OH", "length_ang": 1.62, "bond_order": 0.77, "charge": -0.91, "hydrogen_bonds_accepted": 0, "angle_from_the_leaving_atom": 109}, {"atoms": "Si2–F4", "group": "F", "length_ang": 1.611, "bond_order": 0.62, "charge": -0.59, "hydrogen_bonds_accepted": 0, "angle_from_the_leaving_atom": 107}], "highest_filled_eV": -11.373, "lowest_empty_eV": 0.613, "imaginary_modes_counted_as_real_per_cm": ["38i"]}, "etchant_with_its_waters": {"molecules": "F⁻ + 6 H₂O", "highest_filled_eV": -11.14, "imaginary_modes_counted_as_real_per_cm": ["4i"]}}, "mechanism": "associative: the centre takes a new group, and the bond breaks afterwards", "lowest_path_found": [{"point": "the reactants' complex", "molecules": "Si₂H₅O₃F + F⁻ + 6 H₂O", "free_energy_at_25_C_kJ_per_mol": {"ωB97M-V": 20.1, "PBE0-D3(BJ)": 6.9, "r²SCAN-D4": 5.3, "LC-ωPBE-D3(BJ)": 22.8, "ωB97M-V in C-PCM": 7.5}, "energy_without_thermal_terms_by_ωB97M-V_kJ_per_mol": -73.0, "centre": "Si2", "centre's_charge": 1.99, "centre's_neighbours": [{"atoms": "Si2–O5", "group": "O(Si), which leaves", "length_ang": 1.614, "bond_order": 0.73, "charge": -1.02, "hydrogen_bonds_accepted": 0}, {"atoms": "Si2–O1", "group": "OH", "length_ang": 1.611, "bond_order": 0.81, "charge": -0.94, "hydrogen_bonds_accepted": 1, "angle_from_the_leaving_atom": 113}, {"atoms": "Si2–O3", "group": "OH", "length_ang": 1.622, "bond_order": 0.77, "charge": -0.92, "hydrogen_bonds_accepted": 1, "angle_from_the_leaving_atom": 108}, {"atoms": "Si2–F4", "group": "F", "length_ang": 1.614, "bond_order": 0.61, "charge": -0.59, "hydrogen_bonds_accepted": 0, "angle_from_the_leaving_atom": 107}]}, {"point": "saddle 1", "what": "Between the two ends of its descents, Si2–F7 forms.", "unstable_mode_per_cm": "184i", "that_mode_mostly_changes": ["Si2–F7"], "free_energy_at_25_C_kJ_per_mol": {"ωB97M-V": 41.6, "PBE0-D3(BJ)": 40.8, "r²SCAN-D4": 32.5, "LC-ωPBE-D3(BJ)": 50.8, "ωB97M-V in C-PCM": 27.0}, "energy_without_thermal_terms_by_ωB97M-V_kJ_per_mol": -53.8, "centre": "Si2", "centre's_charge": 1.96, "centre's_neighbours": [{"atoms": "Si2–O5", "group": "O(Si), which leaves", "length_ang": 1.63, "bond_order": 0.73, "charge": -1.02, "hydrogen_bonds_accepted": 0}, {"atoms": "Si2–O1", "group": "OH", "length_ang": 1.637, "bond_order": 0.75, "charge": -0.89, "hydrogen_bonds_accepted": 1, "angle_from_the_leaving_atom": 118}, {"atoms": "Si2–O3", "group": "OH", "length_ang": 1.637, "bond_order": 0.75, "charge": -0.89, "hydrogen_bonds_accepted": 1, "angle_from_the_leaving_atom": 118}, {"atoms": "Si2–F4", "group": "F", "length_ang": 1.639, "bond_order": 0.57, "charge": -0.62, "hydrogen_bonds_accepted": 0, "angle_from_the_leaving_atom": 99}, {"atoms": "Si2–F7", "group": "F", "length_ang": 2.331, "bond_order": 0.17, "charge": -0.68, "hydrogen_bonds_accepted": 2, "angle_from_the_leaving_atom": 79}]}, {"point": "intermediate 1", "what": "an adduct", "molecules": "Si₂H₅O₃F₂⁻ + 6 H₂O", "free_energy_at_25_C_kJ_per_mol": {"ωB97M-V": 12.5, "PBE0-D3(BJ)": 13.1, "r²SCAN-D4": 6.1, "LC-ωPBE-D3(BJ)": 20.6, "ωB97M-V in C-PCM": -0.8}, "energy_without_thermal_terms_by_ωB97M-V_kJ_per_mol": -80.4, "centre": "Si2", "centre's_charge": 1.93, "centre's_neighbours": [{"atoms": "Si2–O5", "group": "O(Si), which leaves", "length_ang": 1.67, "bond_order": 0.67, "charge": -1.03, "hydrogen_bonds_accepted": 0}, {"atoms": "Si2–O1", "group": "OH", "length_ang": 1.671, "bond_order": 0.7, "charge": -0.89, "hydrogen_bonds_accepted": 1, "angle_from_the_leaving_atom": 120}, {"atoms": "Si2–O3", "group": "OH", "length_ang": 1.678, "bond_order": 0.69, "charge": -0.89, "hydrogen_bonds_accepted": 1, "angle_from_the_leaving_atom": 119}, {"atoms": "Si2–F4", "group": "F", "length_ang": 1.699, "bond_order": 0.49, "charge": -0.66, "hydrogen_bonds_accepted": 0, "angle_from_the_leaving_atom": 91}, {"atoms": "Si2–F7", "group": "F", "length_ang": 1.771, "bond_order": 0.44, "charge": -0.64, "hydrogen_bonds_accepted": 1, "angle_from_the_leaving_atom": 89}]}, {"point": "saddle 2", "what": "Between the two ends of its descents, Si2–O5 breaks.", "unstable_mode_per_cm": "111i", "that_mode_mostly_changes": ["Si2–O5"], "free_energy_at_25_C_kJ_per_mol": {"ωB97M-V": 75.2, "PBE0-D3(BJ)": 66.5, "r²SCAN-D4": 57.0, "LC-ωPBE-D3(BJ)": 85.9, "ωB97M-V in C-PCM": 58.6}, "energy_without_thermal_terms_by_ωB97M-V_kJ_per_mol": -19.8, "centre": "Si2", "centre's_charge": 2.01, "centre's_neighbours": [{"atoms": "Si2–O5", "group": "O(Si), which leaves", "length_ang": 2.622, "bond_order": 0.13, "charge": -1.04, "hydrogen_bonds_accepted": 2}, {"atoms": "Si2–O1", "group": "OH", "length_ang": 1.618, "bond_order": 0.79, "charge": -0.9, "hydrogen_bonds_accepted": 1, "angle_from_the_leaving_atom": 82}, {"atoms": "Si2–O3", "group": "OH", "length_ang": 1.614, "bond_order": 0.8, "charge": -0.91, "hydrogen_bonds_accepted": 1, "angle_from_the_leaving_atom": 82}, {"atoms": "Si2–F4", "group": "F", "length_ang": 1.625, "bond_order": 0.59, "charge": -0.61, "hydrogen_bonds_accepted": 0, "angle_from_the_leaving_atom": 176}, {"atoms": "Si2–F7", "group": "F", "length_ang": 1.607, "bond_order": 0.62, "charge": -0.57, "hydrogen_bonds_accepted": 0, "angle_from_the_leaving_atom": 77}]}, {"point": "the products' complex", "molecules": "SiHO₂F₂⁻ + SiH₄O + 6 H₂O", "free_energy_at_25_C_kJ_per_mol": {"ωB97M-V": 37.1, "PBE0-D3(BJ)": 23.4, "r²SCAN-D4": 20.4, "LC-ωPBE-D3(BJ)": 44.2, "ωB97M-V in C-PCM": 23.4}, "energy_without_thermal_terms_by_ωB97M-V_kJ_per_mol": -53.1, "centre": "Si2", "centre's_charge": 1.99, "centre's_neighbours": [{"atoms": "Si2–O5", "group": "OH(Si), which leaves", "length_ang": 3.604, "bond_order": 0, "charge": -0.9, "hydrogen_bonds_accepted": 2}, {"atoms": "Si2–O1", "group": "O", "length_ang": 1.57, "bond_order": 0.99, "charge": -1.07, "hydrogen_bonds_accepted": 2}, {"atoms": "Si2–O3", "group": "OH", "length_ang": 1.629, "bond_order": 0.75, "charge": -0.93, "hydrogen_bonds_accepted": 1}, {"atoms": "Si2–F4", "group": "F", "length_ang": 1.618, "bond_order": 0.6, "charge": -0.6, "hydrogen_bonds_accepted": 0}, {"atoms": "Si2–F7", "group": "F", "length_ang": 1.622, "bond_order": 0.6, "charge": -0.6, "hydrogen_bonds_accepted": 0}], "imaginary_modes_counted_as_real_per_cm": ["22i"]}], "barrier": {"at_25_C_kJ_per_mol": {"ωB97M-V": 75.2, "PBE0-D3(BJ)": 66.5, "r²SCAN-D4": 57.0, "LC-ωPBE-D3(BJ)": 85.9, "ωB97M-V in C-PCM": 59.4}, "range_over_the_methods_kJ_per_mol": 28.9, "that_range_as_percent_of_ωB97M-V's_barrier": 38, "by_ωB97M-V_it_runs": "from the separate reactants to saddle 2", "its_parts_by_ωB97M-V_kJ_per_mol": {"energy_in_a_vacuum": -117.0, "the_continuum": 97.2, "zero_point_energy": 20.2, "thermal_enthalpy": -13.7, "minus_T_times_entropy": 88.5}, "the_same_rise_by_the_structures'_B3LYP-D4_kJ_per_mol": 71.4}, "rates": [{"celsius": 25, "barrier_by_ωB97M-V_kJ_per_mol": 75.2, "log10_of_the_rate_per_second_with_1_mol_per_L_of_etchant": {"ωB97M-V": -0.4, "PBE0-D3(BJ)": 1.1, "r²SCAN-D4": 2.8, "LC-ωPBE-D3(BJ)": -2.3, "ωB97M-V in C-PCM": 2.4}, "log10_of_the_dilute_rate_constant_from_the_separate_reactants_by_ωB97M-V_L_per_mol_s": -0.4}, {"celsius": 80, "barrier_by_ωB97M-V_kJ_per_mol": 90.2, "log10_of_the_rate_per_second_with_1_mol_per_L_of_etchant": {"ωB97M-V": -0.5, "PBE0-D3(BJ)": 0.8, "r²SCAN-D4": 2.2, "LC-ωPBE-D3(BJ)": -2.1, "ωB97M-V in C-PCM": 2.0}}], "net_reaction": {"about": "That bond's reaction with the neutral reagent, between separate molecules in the continuum with no explicit water, each at 1 mol/L but for water, which is pure. Against eight measured equilibria, ωB97M-V's net reactions are 28 kJ/mol (109%) too favourable for the four in which HF replaces a borate's OH, and 6 (47%) off on average for the rest. Against the NBS tables (Wagman et al., J. Phys. Chem. Ref. Data 11, Suppl. 2, 1982), ωB97M-V in SMD hydrates a lone HF 14 kJ/mol (43%) too weakly, and a water 4 kJ/mol (16%) too strongly, which by itself makes the side with HF too high.", "smiles": "F + O[Si](O)(F)O[SiH3] >> O[SiH3] + O[Si](O)(F)F", "free_energy_at_25_C_kJ_per_mol": {"ωB97M-V": -25.3, "PBE0-D3(BJ)": -23.9, "r²SCAN-D4": -28.9, "LC-ωPBE-D3(BJ)": -22.0, "CCSD(T)": -24.2, "ωB97M-V in C-PCM": -21.9}, "energy_without_thermal_terms_by_ωB97M-V_kJ_per_mol": -19.7}, "starts_in_the_search": 9018, "series": ["Si–OSiH₃, with OH or F on the centre, in which what changes is the number of F groups on the centre", "Si(OH)₂F–OSiH₃ with each etchant"], "structures_ang": {"the separate cluster": ["O -0.941 -0.602 2.108", "Si -0.196 0.343 1.020", "O 1.367 0.497 1.417", "F -0.907 1.789 1.046", "O -0.298 -0.211 -0.478", "Si 0.208 -0.415 -2.037", "H -1.900 -0.738 2.070", "H 1.624 0.772 2.311", "H -0.472 0.583 -2.893", "H -0.159 -1.785 -2.459", "H 1.676 -0.231 -2.105"], "the reactants' complex": ["O -0.412 -0.158 2.123", "Si -0.527 -1.553 1.326", "O -1.106 -1.441 -0.184", "F -1.551 -2.442 2.202", "O 0.869 -2.363 1.268", "Si 1.961 -3.282 0.444", "F 1.296 1.486 1.447", "O -2.837 0.430 -0.805", "O -2.406 1.841 1.548", "O 2.718 0.497 -0.478", "O 0.735 -0.435 -2.115", "O -0.359 3.109 0.169", "O -0.864 1.751 -2.251", "H 0.128 -0.905 -1.507", "H -1.815 -0.757 -0.408", "H 1.429 -3.620 -0.897", "H 3.220 -2.513 0.306", "H 2.210 -4.519 1.217", "H 2.208 0.868 0.297", "H 0.316 0.523 1.855", "H -1.852 1.126 1.919", "H -2.832 0.959 0.030", "H 1.483 -0.141 -1.536", "H 3.285 -0.195 -0.106", "H -2.263 0.948 -1.416", "H 0.314 2.536 0.618", "H -1.742 2.410 1.086", "H -0.491 2.700 -0.713", "H -0.888 2.150 -3.134", "H -0.228 0.988 -2.306"], "saddle 1": ["O 1.399 0.223 -0.842", "Si 0.986 -1.251 -0.261", "O -0.568 -1.505 0.190", "F 0.933 -2.043 -1.694", "O 2.143 -2.135 0.469", "Si 2.897 -2.164 1.943", "F 1.131 -0.184 1.807", "O -2.233 1.393 -1.875", "O -1.418 0.044 2.261", "O 0.255 1.291 -3.104", "O 1.112 2.263 0.933", "O -1.669 2.288 0.608", "O -2.713 -1.321 -1.518", "H 1.355 1.012 -0.242", "H -0.938 -1.003 0.961", "H 3.836 -3.315 1.844", "H 3.711 -0.955 2.199", "H 1.971 -2.449 3.060", "H -2.463 0.438 -1.785", "H -1.904 1.986 -0.313", "H -1.618 0.860 1.750", "H 0.287 0.655 -3.834", "H -1.377 1.388 -2.366", "H 0.723 0.847 -2.357", "H 1.163 1.450 1.496", "H 0.144 2.405 0.823", "H -2.237 3.051 0.792", "H -2.557 -1.836 -2.324", "H -1.922 -1.484 -0.953", "H -0.431 0.052 2.333"], "intermediate 1": ["O 1.384 0.326 -0.634", "Si 0.962 -1.154 0.017", "O -0.646 -1.561 0.272", "F 0.874 -1.819 -1.544", "O 2.155 -2.244 0.437", "Si 3.002 -2.527 1.817", "F 1.044 -0.460 1.644", "O -2.197 1.303 -1.875", "O -1.537 0.077 2.443", "O 0.364 1.311 -2.921", "O 0.937 2.615 0.839", "O -1.771 2.168 0.633", "O -2.594 -1.420 -1.588", "H 1.339 1.100 -0.025", "H -1.051 -1.158 1.068", "H 3.916 -3.662 1.533", "H 3.822 -1.356 2.217", "H 2.117 -2.910 2.945", "H -2.398 0.338 -1.817", "H -1.962 1.860 -0.299", "H -1.705 0.836 1.838", "H 0.470 0.669 -3.638", "H -1.310 1.337 -2.309", "H 0.787 0.888 -2.128", "H -0.047 2.552 0.769", "H 1.176 3.394 0.315", "H -2.387 2.896 0.803", "H -2.333 -1.912 -2.381", "H -1.845 -1.543 -0.947", "H -0.565 0.056 2.516"], "saddle 2": ["O -0.897 0.142 -1.765", "Si 0.650 -0.205 -2.088", "O 1.544 -1.100 -1.086", "F 0.451 -1.251 -3.315", "O 1.046 1.610 -0.239", "Si 1.940 2.900 -0.626", "F 1.450 0.947 -2.872", "O 0.047 -1.739 2.471", "O -1.403 1.708 0.348", "O 2.067 -0.195 1.335", "O -2.293 -0.365 1.831", "O 0.016 -3.272 0.097", "O -2.385 -1.966 -0.472", "H -1.152 0.770 -1.038", "H 1.811 -0.774 -0.174", "H 2.127 3.816 0.544", "H 1.330 3.735 -1.705", "H 3.313 2.534 -1.087", "H -0.792 -1.241 2.345", "H -0.874 -2.913 -0.134", "H -0.386 1.799 0.224", "H 1.343 -0.658 1.820", "H 0.059 -2.368 1.715", "H 1.649 0.613 0.910", "H -3.014 -0.136 2.437", "H -2.032 0.477 1.378", "H 0.630 -2.676 -0.376", "H -1.980 -1.307 -1.070", "H -2.476 -1.473 0.374", "H -1.789 2.587 0.220"], "the products' complex": ["O 0.464 0.529 -1.640", "Si 1.324 -0.773 -1.814", "O 1.768 -1.571 -0.465", "F 0.588 -1.897 -2.716", "O 0.823 2.036 0.387", "Si 1.356 3.588 0.209", "F 2.672 -0.501 -2.672", "O -2.118 0.225 -1.147", "O -1.620 1.107 1.454", "O 1.903 -0.141 1.757", "O -0.509 -1.139 2.669", "O -0.381 -3.089 0.682", "O -2.503 -2.469 -0.974", "H 0.688 1.452 -0.451", "H 1.877 -1.035 0.381", "H 0.365 4.416 -0.525", "H 2.644 3.629 -0.533", "H 1.549 4.141 1.570", "H -2.644 0.743 -1.773", "H 0.394 -2.688 0.239", "H -0.769 1.535 1.218", "H 1.096 -0.503 2.200", "H -1.157 0.367 -1.402", "H 1.604 0.725 1.398", "H -0.541 -1.860 1.996", "H -0.991 -0.383 2.256", "H -1.136 -2.905 0.073", "H -2.403 -1.492 -1.102", "H -2.388 -2.851 -1.857", "H -1.954 0.804 0.580"]}, "run_times": ["search by a learned potential (OrbMol-v2) plus a model of solvation (30 atoms): 784 s on 32 vCPUs (AMD EPYC).", "convergence of saddles, with the descents to their ends, by B3LYP-D4 in C-PCM water, in PySCF, 2 runs (30 atoms): 739 to 925 s each on 16 vCPUs (AMD EPYC).", "relaxation of the lowest candidates by B3LYP-D4 in C-PCM water, in PySCF, 3 runs (30 atoms): 310 to 672 s each on 16 vCPUs (AMD EPYC).", "vibrations by B3LYP-D4 in C-PCM water, in PySCF, 5 runs (30 atoms): 637 to 899 s each on 32 vCPUs (AMD EPYC).", "search by a learned potential (OrbMol-v2) plus a model of solvation, 2 runs (11 to 19 atoms): 97 to 645 s each on 16 vCPUs (AMD EPYC).", "relaxation of the lowest candidates by B3LYP-D4 in C-PCM water, in PySCF, 5 runs (2 to 19 atoms): 12 to 289 s each on 4 vCPUs (AMD EPYC).", "vibrations by B3LYP-D4 in C-PCM water, in PySCF, 4 runs (2 to 11 atoms): 7 to 245 s each on 4 vCPUs (AMD EPYC).", "vibrations by B3LYP-D4 in C-PCM water, in PySCF (19 atoms): 385 s on 16 vCPUs (AMD EPYC).", "search by a learned potential (OrbMol-v2) plus a model of solvation, 3 runs (2 to 7 atoms): 11 to 118 s each on 4 vCPUs (AMD EPYC).", "def2-TZVPD single points in PySCF, in four functionals in SMD water, and in ωB97M-V also in C-PCM and a vacuum, 5 runs (30 atoms): 674 to 872 s each on 8 vCPUs (AMD EPYC).", "def2-TZVPD single points in PySCF, in four functionals in SMD water, and in ωB97M-V also in C-PCM and a vacuum, 5 runs (2 to 19 atoms): 11 to 246 s each on 4 vCPUs (AMD EPYC)."]}